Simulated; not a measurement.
{"formula": "CH5SeSBr3", "space_group": "P1", "property": "spin–orbit splittings at the band edges", "method": {"name": "r²SCAN with spin–orbit coupling", "program": "dft", "known_error": "In our tests on 11 semiconductors with no atom heavier than tellurium, r²SCAN's split-off energies were typically 5% under the measured ones (in Carrier and Wei, arXiv:cond-mat/0403409), while its gaps are usually too narrow, and its spin splittings have had only one test against measurement (Sakano et al., arXiv:1205.3005)."}, "notes": ["The bands, and so the gap, were made self-consistent with spin–orbit coupling, with no atom moved.", "Coordinates of k are in the reciprocal axes of the conventional cell."], "caution": "Some of these results are doubtful; see the notes after them.", "values": {"r²SCAN_gap_without_the_coupling_eV": 0.38, "r²SCAN_gap_with_the_coupling_eV": 0.38, "valence_top_at": "near k = (0.49, 0.47, 0)", "conduction_bottom_at": "near k = (0.5, 0, −0.01)", "valence_spin_splitting_meV": 22, "valence_spin_splitting_coefficient_α_eV_Å": 0.98, "conduction_spin_splitting_meV": 5, "conduction_spin_splitting_coefficient_α_eV_Å": 0.55}, "structure": {"cell": {"a": 5.115, "b": 8.326, "c": 9.109, "alpha": 88.08, "beta": 89.08, "gamma": 89.94}, "sites": [["C", "1a", 0, 0, 0], ["C", "1a", -0.0092, 0.5841, 0.2732], ["H", "1a", -0.0058, 0.5171, 0.1729], ["H", "1a", 0.1665, 0.6564, 0.2822], ["H", "1a", 0.1711, 1.0755, 0.0129], ["H", "1a", 0.1974, 0.025, 0.7563], ["H", "1a", 0.1816, 0.3477, 0.3773], ["H", "1a", 0.7881, 0.3482, 0.3755], ["H", "1a", 0.8092, 0.0263, 0.7576], ["H", "1a", 0.816, 0.658, 0.2808], ["H", "1a", 1.0062, 0.8948, 0.0736], ["H", "1a", 0.8218, 0.0688, 0.0173], ["Se", "1a", 0.5241, 0.4733, 0.8383], ["Se", "1a", 0.464, 0.9546, 0.3698], ["S", "1a", -0.0173, 0.4445, 0.4293], ["S", "1a", 0.0017, 0.9265, 0.8143], ["Br", "1a", 0.0049, 1.0035, 0.4242], ["Br", "1a", 0.5016, 0.7198, -0.0105], ["Br", "1a", 0.4864, 0.2492, 0.2163], ["Br", "1a", 0.5055, 0.21, 0.6775], ["Br", "1a", 0.4818, 0.7149, 0.5375], ["Br", "1a", 0.9775, 0.4199, 0.8917]], "relaxed_in": "r²SCAN+rVV10", "starting_structure": "a calculated one from the Alexandria database"}, "ground_state": {"method": "r²SCAN+rVV10", "program": "dft", "energy_above_hull_meV_per_atom": 24, "magnetic_order": "none"}, "notes_on_the_results": {"notes": ["r²SCAN's gap with the coupling, 0.38 eV, is well under HSE06's with spin–orbit coupling, 0.93, which can make the spin splittings many times too large.", "Without the coupling, neither edge is a threefold level that lies clear of the other bands, so no split-off energy is given.", "Spins at the valence edge: the band's two branches lie 22 meV apart. The edge lies 0.023 Å⁻¹ from the zone-boundary point k = (0.5, 0.5, 0), where time reversal makes them meet, and 6.4 meV higher than the band there. Near that point they part by 2αk, with a linear coefficient α of 0.98 eV Å roughly along [1 0 0], 0.12 roughly along [1 −3 0], and next to nothing at right angles to both. The edge's offset is partly in a direction with less splitting, and parts the levels only as 0.011 Å⁻¹ would at the largest α. The spins keep mostly to one axis, roughly along [0 1 0]. Their component along it makes up 98% of their squared length, with each direction of k weighted by its splitting squared. Rashba's pattern makes up 59% of the spins' squared length, with the same weights.", "Spins at the conduction edge: the band's two branches lie 4.9 meV apart. The edge lies 0.009 Å⁻¹ from the zone-boundary point k = (0.5, 0, 0), where time reversal makes them meet, and 1.4 meV lower than the band there. Near that point they part by 2αk, with a linear coefficient α of 0.55 eV Å along [1 0 0] and next to nothing across it. The edge's offset is partly in a direction with less splitting, and parts the levels only as 0.005 Å⁻¹ would at the largest α. The spins keep mostly to one axis, roughly along [1 2 −1]. Their component along it makes up 100% of their squared length, with each direction of k weighted by its splitting squared. Rashba's pattern makes up 45% of the spins' squared length, with the same weights.", "The remaining notes are on the crystal's structure and ground state.", "The crystal's relaxation moved far from the starting structure.", "In r²SCAN+rVV10, a gap as narrow as this crystal's is often half the real one, or less."]}, "run_times": {"this_property": ["r²SCAN single point (22 atoms, 24 k-points): 25 s on 4 vCPUs (Intel Xeon).", "r²SCAN single point (22 atoms, 96 k-points): 25 s on 16 vCPUs (Intel Xeon).", "r²SCAN single point with band energies, 2 runs (22 atoms, 60 k-points): 14 s (bands at 14 k-points) and 26 s (bands at 177 k-points) on 16 vCPUs (Intel Xeon).", "r²SCAN+SOC single point with band energies (22 atoms, 48 k-points, with a search for the band edges over many further k-points): 1.9 min on 16 vCPUs (Intel Xeon).", "Together these used 49 vCPU-minutes."]}}